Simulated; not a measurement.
{"material": "amorphous SiO₂/largely crystalline HfO₂ with an oxide layer of 50% Bi and 50% La", "family": "dipole layers between amorphous silica and largely crystalline hafnia", "design": {"dopant": "La", "codopant": "Bi", "share": 50}, "added_cations_1e14_per_cm2": {"Bi": 3.63, "La": 3.63}, "method": "Learned potentials made this structure. NEP89 quenched the two films, and PET-MAD relaxed them, and then, with every mass set to 25 u, melted the middle of the stack at 5000 K, held it at 3200 K for 4.5 ps, cooled it to 1400 K in 9 ps and then to 100 K, and relaxed it. r²SCAN at 500 eV (PAW, Γ point, dipole correction) then relaxed it for up to 12 steps, towards 0.12 eV/Å. Atoms tagged 0 stayed where the potentials put them, and those tagged 2 moved as one body. The undoped stacks' and crystalline oxides' values were calculated beforehand in the DFT code, with the same PAW files. A threshold shift is the vacuum step of a blank, which is the same stack with a layer of HfO₂, less this stack's.", "check_against_measurements": "This method missed its check: for six elements, differences between mean shifts were 0.32 V off, where 0.25 was allowed and predicting no change gives 0.44. That supports a large change's direction, and not its size. The other quantities are unchecked. No measured shift was compared for Bi.", "limits": "There is no silicon channel, gate metal or fixed charge, and the layer was put at the interface by hand. The potentials have no explicit long-range electrostatics. PET-MAD's energies favour large dipoles more than r²SCAN's do, so it probably exaggerates differences between layers. The slab's free faces can set its gap. The melt's height is fixed by an assumed volume for each oxide, which the added thickness mostly repeats.", "note": "This is one small glass. Its step scatters from glass to glass by 0.6 to 1.2 V, depending on the layer, so only the mean of many is a prediction. A state's shares are as the DFT code divides it among the atoms, and another division would give other shares.", "zero_of_the_shifts": "The blank only adds HfO₂ to HfO₂, which should shift nothing, yet its vacuum step lies 0.26 ± 0.05 V from that of the stack with no layer, for an unknown cause. So the zero of these shifts is unsure by about that much, and those from the blank were mostly more negative than the measured ones.", "threshold_shift_of_all_cells_V": {"mean": -0.727, "standard_error": 0.077, "cells": 128, "mean_from_the_stack_with_no_layer": -0.463}, "r2SCAN": {"vacuum_step_hafnia_less_silica_eV": -0.791, "slab_gap_eV": 3.98, "highest_filled_state_shares": {"O": 0.94, "Si": 0.0, "Hf": 0.05, "La": 0.0, "Bi": 0.0}, "lowest_empty_state_shares": {"O": 0.49, "Si": 0.02, "Hf": 0.02, "La": 0.05, "Bi": 0.42}, "threshold_shift_V": -0.768, "largest_force_left_eV_per_angstrom": 0.113, "dopants": {"Bi": {"effective_coordination_number": 3.19, "oxygen_bond_angstrom": 2.134, "share_of_its_oxygens_on_Si": 0.23, "share_of_its_oxygens_on_Hf": 0.62}, "La": {"effective_coordination_number": 5.34, "oxygen_bond_angstrom": 2.387, "share_of_its_oxygens_on_Si": 0.11, "share_of_its_oxygens_on_Hf": 0.78}}, "Si_O_Si_bridges": 45, "oxygens_on_one_Si": 6, "O_O_bonds": 0}, "structure_from_the_learned_potentials": {"cell_angstrom": [10.5, 10.5, 30.0], "elements": "O O Si O O O O Si Si O O Si O O O Si O O Si Si Si O O Si O O O Si O O Si Si O O O O O Si Si O O O Si Si O O Si O O Si O O O O O O O O O Si O Si Si O O O O Si Si O O Si O Hf O Hf O Hf Hf O O Hf Hf O O O O Hf O O O O O O O Hf O Hf O Hf O Hf O O Hf O O Hf O O O Hf O Hf O O O O O Hf O O O Hf O O O O Hf Hf O Hf Hf Hf O O O Hf O O O O O Hf La Bi O O O La La O La O O O O Bi O Bi O Bi O O", "tags": "01110100010100111001001000001100110001001010111011101010000110101111011111221112112122221122211211111212211122222222111112111212122112122221122211111111111111111111", "positions_angstrom": [[2.293, 9.936, 7.362], [7.683, 0.593, 10.322], [3.742, 6.926, 11.278], [0.179, 6.682, 9.987], [10.026, 10.475, 7.568], [9.364, 7.114, 12.42], [7.614, 9.796, 6.259], [3.198, 8.731, 6.768], [0.568, 2.601, 8.835], [3.417, 3.885, 11.265], [9.346, 1.275, 5.471], [3.82, 10.132, 11.565], [1.461, 1.271, 8.843], [9.196, 4.045, 5.602], [4.99, 3.762, 13.334], [6.469, 6.031, 9.924], [6.935, 7.92, 13.238], [6.15, 9.936, 8.414], [1.002, 10.329, 8.262], [7.995, 4.242, 11.513], [3.392, 6.002, 7.644], [3.493, 7.612, 7.921], [7.456, 5.262, 12.745], [0.441, 7.893, 5.968], [5.853, 1.203, 6.453], [0.282, 7.858, 7.609], [1.754, 5.787, 7.711], [6.083, 5.442, 6.91], [7.551, 6.98, 10.701], [4.986, 0.185, 10.562], [0.398, 6.431, 8.42], [9.341, 2.633, 6.391], [6.937, 4.5, 10.31], [2.64, 6.166, 10.337], [2.081, 8.043, 5.696], [0.166, 2.857, 7.293], [4.703, 9.292, 6.286], [2.832, 4.581, 9.918], [6.062, 10.117, 6.798], [10.09, 9.16, 5.386], [2.456, 4.284, 13.864], [6.029, 2.026, 8.913], [1.278, 5.462, 13.994], [9.2, 10.286, 6.162], [0.785, 9.546, 9.702], [1.456, 3.8, 9.517], [0.891, 10.121, 11.239], [9.614, 5.577, 7.824], [10.097, 0.68, 11.491], [3.675, 4.484, 12.777], [9.665, 2.422, 9.644], [6.267, 6.156, 8.353], [5.182, 3.414, 16.266], [4.55, 5.86, 6.443], [2.38, 0.348, 11.338], [10.116, 6.56, 5.456], [7.469, 5.895, 6.136], [5.995, 3.833, 6.914], [8.076, 2.392, 7.371], [6.202, 0.557, 9.587], [3.604, 8.516, 11.376], [9.087, 5.544, 6.247], [8.932, 1.551, 10.779], [3.85, 4.76, 8.614], [0.816, 9.091, 12.443], [1.055, 5.821, 12.402], [5.127, 6.532, 10.584], [10.307, 6.156, 11.468], [6.465, 2.39, 7.396], [8.205, 2.648, 11.824], [9.477, 4.781, 11.205], [7.752, 6.895, 12.338], [6.456, 4.488, 20.878], [6.495, 8.626, 19.228], [4.672, 0.361, 22.604], [8.164, 1.622, 24.183], [6.472, 8.696, 17.142], [1.226, 5.839, 20.38], [1.108, 0.89, 17.263], [6.41, 2.774, 24.612], [3.059, 1.719, 20.558], [5.006, 7.773, 16.215], [9.911, 4.208, 23.081], [9.984, 6.89, 20.706], [4.672, 5.61, 22.598], [9.918, 0.332, 24.557], [1.161, 0.366, 22.6], [4.666, 6.87, 24.18], [4.31, 4.547, 18.758], [7.892, 3.344, 15.207], [9.92, 8.023, 24.61], [8.168, 8.338, 22.797], [4.669, 8.337, 22.792], [8.23, 7.448, 19.104], [3.812, 6.122, 12.692], [4.665, 1.622, 24.183], [1.806, 10.174, 18.764], [4.557, 5.489, 20.516], [1.595, 0.325, 15.46], [6.156, 4.296, 14.849], [8.289, 2.156, 18.271], [1.162, 1.623, 24.182], [10.441, 2.581, 16.758], [1.161, 3.09, 22.79], [1.164, 6.873, 24.177], [1.097, 7.536, 18.879], [2.798, 4.522, 21.044], [9.905, 3.498, 18.682], [6.421, 0.332, 24.555], [4.664, 3.084, 22.788], [2.914, 5.581, 24.542], [9.917, 9.46, 23.084], [8.16, 5.616, 22.6], [2.913, 4.203, 23.078], [8.162, 3.089, 22.792], [1.156, 5.614, 22.597], [5.998, 1.748, 19.826], [3.829, 9.061, 15.321], [10.16, 9.739, 17.314], [9.885, 8.585, 19.218], [3.041, 6.917, 20.426], [2.915, 8.02, 24.608], [2.896, 9.603, 20.978], [4.633, 0.517, 20.509], [9.815, 4.292, 20.753], [6.415, 5.581, 24.556], [6.383, 9.751, 20.98], [6.415, 8.022, 24.614], [2.926, 8.439, 19.118], [6.42, 9.456, 23.086], [8.172, 0.365, 22.601], [1.456, 0.65, 20.543], [8.208, 5.83, 20.397], [6.413, 4.207, 23.082], [6.257, 0.196, 15.046], [9.912, 2.774, 24.61], [2.915, 0.331, 24.55], [8.166, 6.87, 24.184], [2.914, 2.772, 24.608], [8.097, 9.91, 18.942], [10.116, 9.798, 20.82], [1.167, 8.34, 22.786], [9.911, 5.582, 24.552], [2.918, 9.456, 23.083], [0.624, 8.848, 14.68], [4.071, 0.577, 14.97], [5.76, 6.102, 15.448], [8.339, 4.796, 18.662], [2.677, 2.133, 17.488], [8.199, 1.113, 20.422], [8.017, 0.127, 16.736], [5.982, 6.905, 20.092], [6.367, 3.474, 18.326], [3.858, 7.351, 17.703], [1.593, 6.748, 14.862], [0.166, 1.766, 19.443], [4.656, 9.649, 18.994], [7.272, 10.062, 13.321], [10.445, 4.752, 14.606], [2.897, 4.171, 17.242], [8.907, 9.904, 14.616], [9.826, 2.807, 14.709], [1.111, 4.65, 18.675], [4.451, 10.477, 12.994]]}, "structure_after_r2SCAN": {"cell_angstrom": [10.5, 10.5, 30.0], "elements": "O O Si O O O O Si Si O O Si O O O Si O O Si Si Si O O Si O O O Si O O Si Si O O O O O Si Si O O O Si Si O O Si O O Si O O O O O O O O O Si O Si Si O O O O Si Si O O Si O Hf O Hf O Hf Hf O O Hf Hf O O O O Hf O O O O O O O Hf O Hf O Hf O Hf O O Hf O O Hf O O O Hf O Hf O O O O O Hf O O O Hf O O O O Hf Hf O Hf Hf Hf O O O Hf O O O O O Hf La Bi O O O La La O La O O O O Bi O Bi O Bi O O", "tags": "01110100010100111001001000001100110001001010111011101010000110101111011111221112112122221122211211111212211122222222111112111212122112122221122211111111111111111111", "positions_angstrom": [[2.293, 9.936, 7.362], [7.693, 0.525, 10.285], [3.805, 6.811, 11.326], [0.213, 6.631, 9.998], [10.026, 10.475, 7.568], [9.427, 6.899, 12.46], [7.614, 9.796, 6.259], [3.198, 8.731, 6.768], [0.568, 2.601, 8.835], [3.468, 3.779, 11.185], [9.346, 1.275, 5.471], [3.865, 10.032, 11.592], [1.461, 1.271, 8.843], [9.196, 4.045, 5.602], [5.098, 3.521, 13.179], [6.51, 5.947, 9.921], [7.011, 7.708, 13.31], [6.15, 9.936, 8.414], [1.002, 10.329, 8.262], [8.036, 4.111, 11.437], [3.392, 6.002, 7.644], [3.493, 7.612, 7.921], [7.518, 5.067, 12.705], [0.441, 7.893, 5.968], [5.853, 1.203, 6.453], [0.282, 7.858, 7.609], [1.754, 5.787, 7.711], [6.083, 5.442, 6.91], [7.587, 6.871, 10.737], [4.993, 0.15, 10.574], [0.398, 6.431, 8.42], [9.341, 2.633, 6.391], [6.975, 4.404, 10.238], [2.671, 6.118, 10.375], [2.081, 8.043, 5.696], [0.166, 2.857, 7.293], [4.703, 9.292, 6.286], [2.841, 4.547, 9.912], [6.062, 10.117, 6.798], [10.09, 9.16, 5.386], [2.567, 3.988, 13.779], [6.029, 2.026, 8.913], [1.281, 5.03, 13.93], [9.2, 10.286, 6.162], [0.818, 9.497, 9.658], [1.446, 3.803, 9.501], [0.919, 9.992, 11.216], [9.614, 5.577, 7.824], [10.126, 0.559, 11.468], [3.774, 4.292, 12.715], [9.676, 2.34, 9.633], [6.267, 6.156, 8.353], [5.251, 2.886, 16.115], [4.55, 5.86, 6.443], [2.404, 0.212, 11.375], [10.116, 6.56, 5.456], [7.469, 5.895, 6.136], [5.995, 3.833, 6.914], [8.076, 2.392, 7.371], [6.196, 0.55, 9.593], [3.702, 8.406, 11.413], [9.087, 5.544, 6.247], [8.963, 1.439, 10.757], [3.85, 4.76, 8.614], [0.824, 8.862, 12.315], [1.073, 5.51, 12.359], [5.165, 6.399, 10.608], [10.355, 5.986, 11.443], [6.465, 2.39, 7.396], [8.244, 2.532, 11.8], [9.492, 4.668, 11.064], [7.807, 6.699, 12.366], [6.638, 3.644, 20.743], [6.73, 7.834, 19.128], [4.875, -0.469, 22.486], [8.367, 0.793, 24.065], [6.682, 8.025, 17.048], [1.468, 5.093, 20.277], [1.256, 0.232, 17.217], [6.613, 1.944, 24.494], [3.268, 0.908, 20.469], [5.208, 7.201, 16.069], [10.113, 3.378, 22.962], [10.16, 6.078, 20.56], [4.874, 4.781, 22.48], [10.12, -0.498, 24.439], [1.364, -0.464, 22.481], [4.869, 6.04, 24.062], [4.533, 3.824, 18.63], [8.005, 2.77, 15.122], [10.123, 7.194, 24.492], [8.37, 7.509, 22.678], [4.872, 7.508, 22.673], [8.447, 6.653, 18.904], [3.868, 5.945, 12.709], [4.868, 0.793, 24.065], [2.041, 9.434, 18.61], [4.784, 4.706, 20.411], [1.735, -0.247, 15.371], [6.296, 3.76, 14.732], [8.502, 1.394, 18.19], [1.365, 0.793, 24.064], [10.617, 1.938, 16.667], [1.364, 2.26, 22.672], [1.366, 6.044, 24.058], [1.315, 6.776, 18.792], [3.025, 3.752, 20.922], [10.104, 2.776, 18.641], [6.624, -0.498, 24.436], [4.867, 2.255, 22.67], [3.116, 4.751, 24.424], [10.12, 8.63, 22.965], [8.363, 4.786, 22.481], [3.116, 3.374, 22.96], [8.364, 2.259, 22.674], [1.359, 4.784, 22.478], [6.198, 0.918, 19.644], [4.037, 8.521, 15.229], [10.352, 9.036, 17.166], [10.082, 7.794, 19.091], [3.305, 6.147, 20.264], [3.117, 7.191, 24.49], [3.091, 8.796, 20.847], [4.844, -0.289, 20.401], [9.965, 3.429, 20.662], [6.618, 4.751, 24.438], [6.585, 8.947, 20.87], [6.617, 7.192, 24.495], [3.132, 7.677, 18.969], [6.623, 8.626, 22.968], [8.375, -0.465, 22.483], [1.67, -0.158, 20.428], [8.347, 5.071, 20.277], [6.616, 3.378, 22.964], [6.353, -0.239, 15.122], [10.115, 1.945, 24.492], [3.117, -0.498, 24.432], [8.369, 6.041, 24.066], [3.116, 1.942, 24.49], [8.318, 9.115, 18.882], [10.334, 8.995, 20.7], [1.369, 7.51, 22.668], [10.114, 4.752, 24.434], [3.12, 8.626, 22.965], [0.611, 8.39, 14.539], [4.115, 0.08, 15.087], [6.006, 5.563, 15.306], [8.502, 4.024, 18.562], [2.882, 1.432, 17.364], [8.41, 0.343, 20.336], [8.178, -0.538, 16.705], [6.328, 6.098, 20.086], [6.559, 2.693, 18.195], [4.104, 6.625, 17.542], [1.501, 6.298, 14.853], [0.405, 0.982, 19.289], [4.879, 8.845, 18.894], [7.293, 9.85, 13.316], [10.502, 4.18, 14.441], [3.118, 3.482, 17.113], [9.028, 9.705, 14.491], [9.943, 2.21, 14.634], [1.3, 3.919, 18.607], [4.515, 10.344, 13.019]]}, "run_times": ["melt and quench of 2 cells with the learned potential PET-MAD, 64 runs (164 atoms): 2,328 to 7,603 s each on 4 vCPUs (AMD EPYC, Intel Xeon).", "r²SCAN relaxation, 128 runs (164 atoms): 131 to 1,027 s each on 16 vCPUs (AMD EPYC, Intel Xeon).", "HSE06 single point, 4 runs (164 atoms): 417 to 1,067 s each on 16 vCPUs (AMD EPYC, Intel Xeon)."]}